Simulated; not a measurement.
{"formula": "BaCa3Mg2", "space_group": "P4/mmm", "property": "Bader charges", "method": {"name": "r²SCAN, with Bader's analysis of the density", "program": "our DFT code", "known_error": "In our tests on over 100 crystals, our DFT code's and VASP's mean charges of an element differed by 0.01 e in the median, and by about 0.3 e at most, in perchlorates, where our DFT code's match a calculation with all the electrons."}, "notes": ["Sites are numbered by element in the order of the structure's list, and are given only where an element's atoms differ by 0.05 e or more.", "A Bader charge is not an oxidation state: in a salt it's usually smaller, and in an alloy it also counts how the atoms share the space.", "Our own script averages the atoms' charges, and gives any maximum of the density on a bond between two like atoms of a non-metal or metalloid to those atoms.", "Electrons between the atoms, as in an electride, count as an atom's unless the density has a maximum there."], "caution": "The crystal's structure or ground state is in some doubt; see the notes after the results.", "values": {"mean_charges_e": {"Ba": 0.47, "Ca": 0.84, "Mg": -1.49}, "charges_of_unlike_sites_e": {"Ca1": 1.2, "Ca2": 0.65}, "mean_basin_volumes_Å3": {"Ba": 46.8, "Ca": 27.6, "Mg": 51.2}}, "structure": {"cell": {"a": 4.017, "c": 14.372}, "sites": [["Ba", "1a", 0, 0, 0], ["Ca", "1d", 0.5, 0.5, 0.5], ["Ca", "2h", 0.5, 0.5, 0.2265], ["Mg", "2g", 0, 0, 0.3642]], "relaxed_in": "r²SCAN", "starting_structure": "a calculated one from the Alexandria database"}, "ground_state": {"method": "r²SCAN", "program": "our DFT code", "energy_above_hull_meV_per_atom": 33, "magnetic_order": "antiferromagnetic"}, "notes_on_the_results": {"notes": ["The remaining notes are on the crystal's structure and ground state.", "Only some starts reach its moments, and DFT often gives such a metal moments that the real one lacks, so this one's may not be real."]}, "run_times": {"this_property": ["Our DFT code, r²SCAN single point with Bader charges, 2 runs (12 atoms, 192 k-points, spin-polarised): 48 to 76 s each on 16 vCPUs (AMD EPYC)."]}}